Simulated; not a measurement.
{"material": "ScGa₂ on InP(001)", "family": "metallic compounds on III–V and II–VI semiconductors", "design": {"semiconductor": "InP", "face": "(001)", "contact": "ScGa2"}, "name": "ScGa₂ on InP(001)", "semiconductor": "InP", "semiconductor_face": "(001)", "contact": "ScGa2", "contact_structure": "relaxed from COD 1523235", "contact_space_group": "Imma", "spin": "none, so any magnetic order is left out", "terminating_element": null, "segregated_element": null, "method": "Periodic cells of alternating semiconductor and contact, each with two interfaces and its own orientation of the contact, which takes the strain. The learned potential PET-MAD chose each cell's endings and arrangement. Our DFT code then relaxed all but the semiconductor's middle in r²SCAN (PAW, 480 eV). A barrier joins r²SCAN's Fermi level to the bulk's HSE06 band edges through the electrostatic potential in that middle, with spin–orbit coupling in the valence edge. It and the interface energy are means of the cell's two interfaces. The interface energy is against the bulk semiconductor and the strained contact, whose strain energy is the learned potential's, at the chemical potentials given, which are in the middle of any range that is left free, and against the pure element for any added atoms. That with no reservoir has each cell at the potentials that favour it least, of those that the two crystals allow. A relaxation has settled once its forces are under 0.12 eV/Å and the next step promises under 0.03 eV, or once they are under 0.35 eV/Å and two steps have gained under 0.03 eV.", "check_against_measurements": {"summary": "This method failed its comparison with measurements on such contacts. Against 47 published barriers of cleanly laid contacts on III–V crystals, nearly all pure metals and two on an antimony-covered face, it was 0.30 eV off (root mean square), and 0.19 eV too low on average. The difference between two contacts on one crystal was 0.22 eV off, which is worse than the 0.17 eV of predicting none, though the difference between two semiconductors under one metal did beat that. These compounds, the ordered alloys and interface energies are unchecked. So these values are this method's, and aren't known to be a real contact's.", "properties": {}}, "notes": ["every interface is clean and at 0 K; the search lets the outer 3 to 4 Å of each crystal mix, which for a reactive metal can take up most or all of the contact, as that may be only 11 Å thick", "the search is short and can miss the lowest arrangement, and the barriers have no image lowering or band bending", "the k-mesh is shifted to leave out the zone's centre, so states at a band's very edge aren't sampled; a negative barrier means that the Fermi level lies in the band, and its size is rough", "VASP supplied the band edges' small steps from the k-mesh to the true extrema, and the spin–orbit shift"], "caution": "Some of these results are doubtful; see the notes after them.", "electron_barrier_eV": 0.15, "hole_barrier_eV": 1.18, "hse06_band_gap_eV": 1.34, "interface_energy_J_per_m2": 0.06, "interface_energy_with_no_reservoir_J_per_m2": 0.94, "values_are": "means over the cells", "cells_without_a_result": 0, "barrier_standard_error_eV": 0.08, "barrier_standard_error_is": "from the difference between a cell's two interfaces", "chemical_potentials_against_the_elements_eV": {"In": -0.38, "P": -0.38, "Sc": -0.96, "Ga": -0.48}, "cells": [{"contact_face": "(001)", "contact_strains_percent": [2.1, -5.1], "area_angstrom2": 104.6, "formula": "Ga48In47P55Sc33", "electron_barrier_eV": 0.17, "hole_barrier_eV": 1.16, "interface_energy_J_per_m2": 0.09, "k_mesh": [4, 2, 1], "largest_force_eV_per_angstrom": 0.1, "relaxation_settled": true, "thickest_mixed_layer_angstrom": 2.8, "contact_atoms": 81, "contact_atoms_over_3.6_angstrom_from_the_semiconductors": 50, "structure_from_the_learned_potential": {"lattice_angstrom": [[8.349, 0.0, 0.0], [0.0, 12.523, 0.0], [0.043, 2.293, 38.886]], "species": ["Ga", "Ga", "Ga", "Ga", "Ga", "Ga", "Ga", "Ga", "Ga", "Ga", "Ga", "Ga", "Ga", "Ga", "Ga", "P", "Sc", "Sc", "Sc", "Sc", "Sc", "Sc", "Sc", "Ga", "P", "P", "P", "P", "P", "P", "Sc", "In", "In", "In", "In", "In", "In", "P", "P", "P", "P", "P", "P", "In", "In", "In", "In", "In", "In", "P", "P", "P", "P", "P", "P", "In", "In", "In", "In", "In", "In", "P", "P", "P", "P", "P", "P", "In", "In", "In", "In", "In", "In", "P", "P", "P", "P", "P", "P", "In", "In", "In", "In", "In", "In", "P", "P", "P", "P", "P", "P", "In", "In", "In", "In", "In", "In", "P", "P", "P", "P", "P", "P", "In", "In", "In", "In", "In", "In", "P", "P", "P", "P", "P", "P", "In", "In", "In", "In", "In", "Sc", "P", "P", "P", "P", "P", "P", "Sc", "Sc", "Sc", "Sc", "Sc", "Sc", "Sc", "Sc", "Ga", "Ga", "Ga", "Ga", "Ga", "Ga", "Ga", "Ga", "Ga", "Ga", "Ga", "Ga", "Ga", "Ga", "Ga", "Ga", "Sc", "Sc", "Sc", "Sc", "Sc", "Sc", "Sc", "Sc", "Ga", "Ga", "Ga", "Ga", "Ga", "Ga", "Ga", "Ga", "Ga", "Ga", "Ga", "Ga", "Ga", "Ga", "Ga", "Ga", "Sc", "Sc", "Sc", "Sc", "Sc", "Sc", "Sc", "Sc"], "cartesian_positions_angstrom": [[8.138, 5.025, -16.343], [4.464, 7.578, -16.216], [4.182, 5.006, -16.337], [8.078, 7.596, -16.304], [4.124, 11.237, -16.309], [8.248, 1.304, -16.317], [4.15, 1.287, -16.301], [8.304, 11.224, -16.307], [2.068, 7.523, -15.254], [1.978, 5.019, -15.157], [2.004, 1.304, -14.945], [2.023, 11.168, -14.882], [6.228, 11.245, -14.888], [6.116, 4.572, -14.83], [6.215, 1.528, -14.776], [6.112, 7.787, -13.591], [3.887, 3.163, -14.068], [0.106, 3.282, -14.051], [4.121, 9.377, -13.994], [-0.033, 9.18, -13.91], [3.961, 6.286, -13.308], [8.277, 0.037, -13.347], [4.136, 12.563, -13.313], [7.121, 5.793, -12.874], [2.123, 8.057, -12.966], [2.081, 4.514, -12.813], [4.217, 2.061, -11.772], [4.168, 10.627, -11.738], [8.302, 10.614, -11.76], [8.298, 2.032, -11.703], [0.177, 4.409, -10.86], [5.744, 6.288, -10.545], [2.762, 6.492, -10.527], [2.058, 10.477, -10.356], [2.177, 1.935, -10.308], [6.237, 10.424, -10.326], [6.19, 1.906, -10.238], [2.063, 4.252, -9.004], [6.356, 4.188, -8.981], [6.227, 8.266, -8.948], [2.084, 8.362, -8.902], [2.076, 12.489, -8.744], [6.254, 12.435, -8.72], [4.16, 12.514, -7.311], [4.214, 4.208, -7.441], [4.176, 8.379, -7.413], [-0.002, 12.495, -7.308], [0.026, 4.184, -7.346], [-0.031, 8.302, -7.455], [4.172, 2.133, -5.933], [4.175, 6.273, -5.946], [4.174, 10.418, -5.879], [0.005, 2.094, -5.898], [0.003, 6.266, -5.91], [-0.001, 10.366, -5.911], [6.262, 10.436, -4.428], [6.262, 2.087, -4.428], [6.262, 6.262, -4.428], [2.087, 10.436, -4.428], [2.087, 2.087, -4.428], [2.087, 6.262, -4.428], [6.262, 0.0, -2.952], [6.262, 4.174, -2.952], [6.262, 8.349, -2.952], [2.087, 0.0, -2.952], [2.087, 4.174, -2.952], [2.087, 8.349, -2.952], [0.0, 8.349, -1.476], [0.0, 12.524, -1.476], [0.0, 4.174, -1.476], [4.174, 8.349, -1.476], [4.174, 12.524, -1.476], [4.174, 4.174, -1.476], [0.0, 10.436, 0.0], [0.0, 2.087, 0.0], [0.0, 6.262, 0.0], [4.174, 10.436, 0.0], [4.174, 2.087, 0.0], [4.174, 6.262, 0.0], [2.087, 6.262, 1.476], [2.087, 10.436, 1.476], [2.087, 2.087, 1.476], [6.262, 6.262, 1.476], [6.262, 10.436, 1.476], [6.262, 2.087, 1.476], [2.087, 8.349, 2.952], [2.087, 0.0, 2.952], [2.087, 4.174, 2.952], [6.262, 8.349, 2.952], [6.262, 0.0, 2.952], [6.262, 4.174, 2.952], [4.174, 4.174, 4.428], [4.174, 8.349, 4.428], [4.174, 12.524, 4.428], [0.0, 4.174, 4.428], [0.0, 8.349, 4.428], [0.0, 0.0, 4.428], [4.175, 6.266, 5.922], [4.174, 10.429, 5.888], [4.175, 2.09, 5.944], [-0.001, 6.263, 5.877], [0.001, 10.429, 5.885], [0.0, 2.086, 5.969], [6.243, 2.132, 7.456], [6.294, 6.246, 7.361], [6.264, 10.44, 7.331], [2.106, 2.13, 7.455], [2.054, 6.246, 7.359], [2.085, 10.435, 7.334], [2.102, 12.47, 8.86], [6.246, 12.472, 8.859], [6.229, 8.367, 8.846], [2.115, 8.362, 8.851], [6.33, 4.231, 8.948], [2.018, 4.231, 8.945], [4.173, 4.96, 10.129], [4.174, 11.908, 10.232], [8.344, 8.44, 10.232], [8.347, 12.413, 10.314], [4.176, 7.817, 10.336], [8.349, 4.424, 10.558], [8.342, 2.105, 11.554], [4.169, 9.95, 11.95], [8.339, 10.456, 12.065], [8.346, 6.583, 12.153], [4.163, 0.579, 12.546], [4.162, 4.183, 12.599], [1.954, 8.62, 12.938], [6.368, 8.621, 12.948], [6.088, 2.321, 12.971], [2.239, 2.322, 12.977], [6.107, 11.614, 13.717], [2.231, 11.612, 13.722], [6.222, 5.469, 13.812], [2.115, 5.471, 13.815], [8.345, 0.86, 14.135], [8.34, 3.651, 14.344], [4.167, 7.268, 14.462], [8.342, 9.916, 14.698], [8.344, 7.295, 14.717], [4.177, 9.806, 14.769], [4.171, 1.005, 14.939], [4.173, 3.566, 14.931], [1.889, 0.967, 15.984], [6.457, 0.975, 15.975], [6.207, 7.281, 16.061], [2.128, 7.278, 16.065], [6.391, 3.616, 16.059], [1.948, 3.608, 16.047], [6.28, 9.879, 16.131], [2.064, 9.874, 16.113], [4.167, 11.682, 17.0], [4.166, 5.456, 16.984], [8.346, 11.666, 17.043], [8.347, 5.466, 16.943], [8.342, 8.566, 17.797], [8.345, 2.3, 17.733], [4.172, 8.567, 17.766], [4.165, 2.3, 17.758], [2.092, 10.398, 18.642], [2.087, 4.124, 18.607], [6.249, 10.423, 18.664], [6.247, 4.122, 18.62], [2.078, 6.755, 18.637], [2.096, 0.505, 18.616], [6.257, 6.74, 18.617], [6.242, 0.516, 18.596], [8.362, 10.371, 20.048], [8.347, 4.105, 20.012], [4.154, 10.363, 20.074], [4.157, 4.099, 20.038], [8.341, 6.725, 20.04], [8.337, 0.482, 20.007], [4.167, 6.723, 20.031], [4.177, 0.48, 20.038], [2.074, 8.565, 20.917], [2.074, 2.304, 20.922], [6.254, 8.564, 20.856], [6.257, 2.306, 20.915], [6.246, 5.403, 21.595], [6.268, 11.729, 21.629], [2.072, 5.422, 21.644], [2.088, 11.713, 21.616]]}, "structure_relaxed_in_r2scan": {"lattice_angstrom": [[8.349, 0.0, 0.0], [0.0, 12.523, 0.0], [0.055, 2.288, 38.911]], "species": ["Ga", "Ga", "Ga", "Ga", "Ga", "Ga", "Ga", "Ga", "Ga", "Ga", "Ga", "Ga", "Ga", "Ga", "Ga", "P", "Sc", "Sc", "Sc", "Sc", "Sc", "Sc", "Sc", "Ga", "P", "P", "P", "P", "P", "P", "Sc", "In", "In", "In", "In", "In", "In", "P", "P", "P", "P", "P", "P", "In", "In", "In", "In", "In", "In", "P", "P", "P", "P", "P", "P", "In", "In", "In", "In", "In", "In", "P", "P", "P", "P", "P", "P", "In", "In", "In", "In", "In", "In", "P", "P", "P", "P", "P", "P", "In", "In", "In", "In", "In", "In", "P", "P", "P", "P", "P", "P", "In", "In", "In", "In", "In", "In", "P", "P", "P", "P", "P", "P", "In", "In", "In", "In", "In", "In", "P", "P", "P", "P", "P", "P", "In", "In", "In", "In", "In", "Sc", "P", "P", "P", "P", "P", "P", "Sc", "Sc", "Sc", "Sc", "Sc", "Sc", "Sc", "Sc", "Ga", "Ga", "Ga", "Ga", "Ga", "Ga", "Ga", "Ga", "Ga", "Ga", "Ga", "Ga", "Ga", "Ga", "Ga", "Ga", "Sc", "Sc", "Sc", "Sc", "Sc", "Sc", "Sc", "Sc", "Ga", "Ga", "Ga", "Ga", "Ga", "Ga", "Ga", "Ga", "Ga", "Ga", "Ga", "Ga", "Ga", "Ga", "Ga", "Ga", "Sc", "Sc", "Sc", "Sc", "Sc", "Sc", "Sc", "Sc"], "cartesian_positions_angstrom": [[8.144, 5.014, -16.328], [4.359, 7.609, -16.306], [4.181, 5.003, -16.295], [8.048, 7.609, -16.303], [4.13, 11.236, -16.281], [8.259, 1.35, -16.295], [4.15, 1.321, -16.277], [8.286, 11.203, -16.275], [2.044, 7.543, -15.246], [1.976, 5.038, -15.134], [2.016, 1.31, -14.909], [2.029, 11.163, -14.864], [6.226, 11.212, -14.867], [6.127, 4.532, -14.816], [6.213, 1.575, -14.77], [6.172, 7.837, -13.678], [3.883, 3.157, -14.027], [0.129, 3.289, -14.008], [4.136, 9.372, -14.0], [0.024, 9.188, -13.865], [4.055, 6.29, -13.343], [8.275, 0.047, -13.368], [4.157, 12.56, -13.315], [7.139, 5.807, -12.892], [2.17, 8.055, -12.956], [2.116, 4.567, -12.777], [4.206, 2.03, -11.737], [4.162, 10.62, -11.731], [8.314, 10.651, -11.738], [8.309, 2.028, -11.683], [0.189, 4.432, -10.907], [5.75, 6.267, -10.578], [2.789, 6.497, -10.615], [2.067, 10.493, -10.341], [2.171, 1.948, -10.273], [6.234, 10.427, -10.333], [6.195, 1.915, -10.233], [2.041, 4.272, -8.998], [6.33, 4.192, -8.959], [6.229, 8.257, -8.96], [2.078, 8.336, -8.933], [2.074, 12.49, -8.726], [6.255, 12.435, -8.72], [4.166, 12.512, -7.307], [4.193, 4.2, -7.448], [4.166, 8.368, -7.439], [-0.008, 12.497, -7.302], [0.017, 4.19, -7.356], [-0.03, 8.297, -7.478], [4.17, 2.13, -5.916], [4.171, 6.27, -5.939], [4.173, 10.406, -5.88], [0.002, 2.097, -5.889], [0.001, 6.274, -5.904], [-0.002, 10.364, -5.908], [6.262, 10.436, -4.428], [6.262, 2.087, -4.428], [6.262, 6.262, -4.428], [2.087, 10.436, -4.428], [2.087, 2.087, -4.428], [2.087, 6.262, -4.428], [6.262, 0.0, -2.952], [6.262, 4.174, -2.952], [6.262, 8.349, -2.952], [2.087, 0.0, -2.952], [2.087, 4.174, -2.952], [2.087, 8.349, -2.952], [0.0, 8.349, -1.476], [0.0, 12.524, -1.476], [0.0, 4.174, -1.476], [4.174, 8.349, -1.476], [4.174, 12.524, -1.476], [4.174, 4.174, -1.476], [0.0, 10.436, 0.0], [0.0, 2.087, 0.0], [0.0, 6.262, 0.0], [4.174, 10.436, 0.0], [4.174, 2.087, 0.0], [4.174, 6.262, 0.0], [2.087, 6.262, 1.476], [2.087, 10.436, 1.476], [2.087, 2.087, 1.476], [6.262, 6.262, 1.476], [6.262, 10.436, 1.476], [6.262, 2.087, 1.476], [2.087, 8.349, 2.952], [2.087, 0.0, 2.952], [2.087, 4.174, 2.952], [6.262, 8.349, 2.952], [6.262, 0.0, 2.952], [6.262, 4.174, 2.952], [4.174, 4.174, 4.428], [4.174, 8.349, 4.428], [4.174, 12.524, 4.428], [0.0, 4.174, 4.428], [0.0, 8.349, 4.428], [0.0, 0.0, 4.428], [4.174, 6.265, 5.937], [4.174, 10.428, 5.874], [4.175, 2.099, 5.935], [-0.0, 6.266, 5.874], [-0.0, 10.429, 5.874], [-0.0, 2.088, 5.95], [6.248, 2.143, 7.456], [6.31, 6.244, 7.391], [6.263, 10.431, 7.328], [2.101, 2.143, 7.454], [2.039, 6.244, 7.391], [2.085, 10.43, 7.33], [2.11, 12.472, 8.829], [6.24, 12.471, 8.829], [6.236, 8.377, 8.849], [2.111, 8.375, 8.852], [6.367, 4.223, 8.966], [1.984, 4.222, 8.966], [4.176, 4.96, 10.1], [4.175, 11.886, 10.207], [8.347, 8.464, 10.252], [8.349, 12.399, 10.269], [4.175, 7.804, 10.344], [8.351, 4.364, 10.679], [8.344, 2.018, 11.606], [4.171, 9.948, 11.948], [8.345, 10.521, 12.124], [8.34, 6.6, 12.126], [4.173, 0.564, 12.515], [4.171, 4.186, 12.558], [1.944, 8.631, 12.939], [6.396, 8.632, 12.931], [6.03, 2.338, 12.954], [2.312, 2.337, 12.952], [6.148, 11.624, 13.667], [2.192, 11.624, 13.664], [6.217, 5.481, 13.763], [2.123, 5.483, 13.764], [8.342, 0.951, 14.23], [8.341, 3.686, 14.302], [4.173, 7.272, 14.484], [8.338, 9.896, 14.713], [8.35, 7.262, 14.689], [4.176, 9.845, 14.7], [4.168, 1.032, 14.912], [4.172, 3.599, 14.92], [1.926, 0.938, 15.994], [6.406, 0.946, 16.002], [6.234, 7.264, 16.066], [2.113, 7.263, 16.062], [6.389, 3.608, 16.029], [1.946, 3.594, 16.011], [6.26, 9.887, 16.102], [2.079, 9.883, 16.07], [4.16, 11.688, 16.989], [4.162, 5.441, 16.987], [8.346, 11.675, 17.029], [8.353, 5.456, 16.947], [8.333, 8.562, 17.772], [8.347, 2.292, 17.711], [4.183, 8.56, 17.74], [4.166, 2.291, 17.769], [2.076, 10.368, 18.613], [2.09, 4.075, 18.61], [6.263, 10.386, 18.651], [6.246, 4.075, 18.621], [2.077, 6.753, 18.636], [2.097, 0.509, 18.637], [6.262, 6.746, 18.633], [6.245, 0.517, 18.626], [8.365, 10.368, 20.062], [8.352, 4.099, 20.027], [4.146, 10.378, 20.027], [4.163, 4.102, 20.055], [8.354, 6.766, 20.06], [8.34, 0.515, 20.035], [4.16, 6.77, 20.042], [4.176, 0.514, 20.062], [2.082, 8.572, 20.937], [2.078, 2.3, 20.977], [6.244, 8.574, 20.896], [6.267, 2.309, 20.972], [6.256, 5.419, 21.572], [6.256, 11.715, 21.624], [2.082, 5.429, 21.649], [2.099, 11.709, 21.62]]}}, {"contact_face": "(010)", "contact_strains_percent": [6.1, 2.1], "area_angstrom2": 69.7, "formula": "Ga32In32P38Sc22", "electron_barrier_eV": 0.14, "hole_barrier_eV": 1.2, "interface_energy_J_per_m2": 0.01, "rough_electron_barriers_at_the_semiconductors_upper_and_lower_faces_from_the_field_in_its_middle_eV": [-0.1, 0.38], "k_mesh": [4, 4, 1], "largest_force_eV_per_angstrom": 0.061, "relaxation_settled": true, "thickest_mixed_layer_angstrom": 2.5, "contact_atoms": 54, "contact_atoms_over_3.6_angstrom_from_the_semiconductors": 33, "structure_from_the_learned_potential": {"lattice_angstrom": [[8.349, 0.0, 0.0], [0.0, 8.349, 0.0], [1.04, -0.407, 40.088]], "species": ["Sc", "Sc", "Sc", "Sc", "Ga", "Ga", "Ga", "Ga", "Ga", "Ga", "Ga", "Ga", "Sc", "Sc", "Sc", "Sc", "P", "P", "In", "P", "P", "Sc", "Sc", "In", "In", "In", "P", "P", "P", "P", "In", "In", "In", "In", "P", "P", "P", "P", "In", "In", "In", "In", "P", "P", "P", "P", "In", "In", "In", "In", "P", "P", "P", "P", "In", "In", "In", "In", "P", "P", "P", "P", "In", "In", "In", "In", "P", "P", "P", "P", "In", "In", "In", "In", "P", "P", "P", "P", "In", "In", "In", "In", "P", "P", "P", "P", "P", "P", "Sc", "Sc", "Sc", "Sc", "Ga", "Ga", "Ga", "Ga", "Ga", "Ga", "Ga", "Ga", "Sc", "Sc", "Sc", "Sc", "Ga", "Ga", "Ga", "Ga", "Ga", "Ga", "Ga", "Ga", "Sc", "Sc", "Sc", "Sc", "Ga", "Ga", "Ga", "Ga", "Ga", "Ga", "Ga", "Ga"], "cartesian_positions_angstrom": [[4.171, 6.648, -16.887], [0.983, 0.389, -16.887], [1.015, 4.614, -16.877], [4.121, 2.541, -16.856], [7.408, 2.455, -15.686], [7.635, 6.657, -15.544], [5.946, 4.629, -15.541], [6.013, 0.321, -15.433], [3.365, 0.484, -15.115], [1.668, 2.489, -15.094], [1.937, 6.699, -14.915], [3.31, 4.55, -14.915], [8.127, 4.474, -13.736], [5.196, 2.52, -13.579], [5.187, 6.672, -13.406], [0.171, 0.181, -13.35], [2.798, 8.013, -12.914], [4.065, 4.576, -12.53], [1.938, 3.027, -12.445], [7.318, 2.268, -12.153], [7.897, 6.34, -11.897], [2.353, 6.2, -11.158], [8.181, 4.101, -10.519], [5.67, 6.502, -10.357], [5.597, 2.059, -10.168], [2.741, 1.877, -10.086], [2.026, 4.3, -9.022], [6.222, 4.295, -8.86], [2.204, 7.998, -9.017], [6.302, 0.054, -8.746], [4.071, 4.188, -7.37], [4.169, 8.292, -7.368], [0.03, 4.218, -7.294], [0.155, 8.34, -7.5], [4.17, 6.236, -5.876], [4.154, 2.075, -5.936], [0.006, 6.321, -5.898], [0.023, 2.062, -5.945], [6.262, 2.087, -4.428], [6.262, 6.262, -4.428], [2.087, 2.087, -4.428], [2.087, 6.262, -4.428], [6.262, 4.174, -2.952], [6.262, 0.0, -2.952], [2.087, 4.174, -2.952], [2.087, 0.0, -2.952], [0.0, 8.349, -1.476], [0.0, 4.174, -1.476], [4.174, 8.349, -1.476], [4.174, 4.174, -1.476], [0.0, 2.087, 0.0], [0.0, 6.262, 0.0], [4.174, 2.087, 0.0], [4.174, 6.262, 0.0], [2.087, 6.262, 1.476], [2.087, 2.087, 1.476], [6.262, 6.262, 1.476], [6.262, 2.087, 1.476], [2.087, 0.0, 2.952], [2.087, 4.174, 2.952], [6.262, 0.0, 2.952], [6.262, 4.174, 2.952], [4.174, 4.174, 4.428], [4.174, 8.349, 4.428], [0.0, 4.174, 4.428], [0.0, 0.0, 4.428], [4.163, 6.261, 5.91], [4.172, 2.087, 5.93], [0.027, 6.261, 5.901], [-0.011, 2.086, 5.93], [6.253, 2.087, 7.407], [6.275, 6.263, 7.316], [2.08, 2.09, 7.39], [2.09, 6.264, 7.398], [6.278, 4.228, 8.848], [6.271, 8.296, 8.849], [2.08, 8.345, 8.891], [2.083, 4.181, 8.892], [4.206, 4.169, 10.312], [4.198, 0.009, 10.315], [8.327, 8.315, 10.343], [8.332, 4.206, 10.346], [4.46, 2.089, 11.724], [7.974, 2.085, 11.863], [8.182, 6.264, 12.016], [2.429, 2.092, 12.568], [3.651, 5.167, 12.672], [3.642, 7.362, 12.678], [1.104, 8.34, 13.408], [1.11, 4.198, 13.408], [6.028, 6.268, 13.528], [6.228, 2.09, 13.619], [2.854, 2.088, 14.943], [4.315, 8.285, 14.958], [4.307, 4.245, 14.958], [2.739, 6.268, 15.26], [7.001, 4.199, 15.35], [7.008, 8.337, 15.353], [0.203, 2.097, 15.533], [0.166, 6.267, 15.557], [5.159, 2.09, 16.758], [5.222, 6.264, 16.828], [1.989, 4.103, 16.856], [1.988, 0.079, 16.853], [7.038, 4.176, 18.025], [7.039, 0.003, 18.032], [0.209, 6.263, 18.171], [0.195, 2.09, 18.147], [2.857, 6.267, 18.684], [2.885, 2.089, 18.727], [4.394, 0.004, 18.688], [4.391, 4.178, 18.689], [6.206, 6.265, 20.0], [6.205, 2.087, 19.996], [1.015, -0.001, 20.012], [1.024, 4.182, 20.01], [2.877, 6.27, 21.317], [2.853, 2.092, 21.33], [4.39, 0.011, 21.319], [4.381, 4.177, 21.312], [7.014, -0.004, 21.961], [7.037, 4.181, 21.912], [0.195, 2.086, 21.83], [0.218, 6.273, 21.916]]}, "structure_relaxed_in_r2scan": {"lattice_angstrom": [[8.349, 0.0, 0.0], [0.0, 8.349, 0.0], [0.995, -0.404, 40.131]], "species": ["Sc", "Sc", "Sc", "Sc", "Ga", "Ga", "Ga", "Ga", "Ga", "Ga", "Ga", "Ga", "Sc", "Sc", "Sc", "Sc", "P", "P", "In", "P", "P", "Sc", "Sc", "In", "In", "In", "P", "P", "P", "P", "In", "In", "In", "In", "P", "P", "P", "P", "In", "In", "In", "In", "P", "P", "P", "P", "In", "In", "In", "In", "P", "P", "P", "P", "In", "In", "In", "In", "P", "P", "P", "P", "In", "In", "In", "In", "P", "P", "P", "P", "In", "In", "In", "In", "P", "P", "P", "P", "In", "In", "In", "In", "P", "P", "P", "P", "P", "P", "Sc", "Sc", "Sc", "Sc", "Ga", "Ga", "Ga", "Ga", "Ga", "Ga", "Ga", "Ga", "Sc", "Sc", "Sc", "Sc", "Ga", "Ga", "Ga", "Ga", "Ga", "Ga", "Ga", "Ga", "Sc", "Sc", "Sc", "Sc", "Ga", "Ga", "Ga", "Ga", "Ga", "Ga", "Ga", "Ga"], "cartesian_positions_angstrom": [[4.163, 6.656, -16.901], [1.031, 0.39, -16.914], [1.047, 4.617, -16.89], [4.128, 2.507, -16.866], [7.463, 2.467, -15.696], [7.591, 6.66, -15.556], [5.945, 4.618, -15.559], [6.028, 0.356, -15.42], [3.386, 0.473, -15.088], [1.67, 2.485, -15.08], [1.89, 6.674, -14.942], [3.354, 4.551, -14.967], [8.087, 4.495, -13.69], [5.193, 2.549, -13.594], [5.128, 6.659, -13.429], [0.148, 0.184, -13.36], [2.751, 7.951, -12.949], [4.018, 4.573, -12.548], [1.887, 2.985, -12.44], [7.311, 2.292, -12.162], [7.897, 6.342, -11.86], [2.362, 6.166, -11.156], [8.214, 4.092, -10.495], [5.664, 6.513, -10.367], [5.574, 2.082, -10.194], [2.701, 1.883, -10.092], [2.035, 4.29, -8.982], [6.226, 4.301, -8.857], [2.207, 7.996, -9.0], [6.302, 0.066, -8.767], [4.083, 4.204, -7.373], [4.174, 8.298, -7.383], [0.034, 4.21, -7.289], [0.15, 8.329, -7.516], [4.174, 6.252, -5.862], [4.154, 2.082, -5.926], [0.006, 6.318, -5.888], [0.021, 2.05, -5.93], [6.262, 2.087, -4.428], [6.262, 6.262, -4.428], [2.087, 2.087, -4.428], [2.087, 6.262, -4.428], [6.262, 4.174, -2.952], [6.262, 0.0, -2.952], [2.087, 4.174, -2.952], [2.087, 0.0, -2.952], [0.0, 8.349, -1.476], [0.0, 4.174, -1.476], [4.174, 8.349, -1.476], [4.174, 4.174, -1.476], [0.0, 2.087, 0.0], [0.0, 6.262, 0.0], [4.174, 2.087, 0.0], [4.174, 6.262, 0.0], [2.087, 6.262, 1.476], [2.087, 2.087, 1.476], [6.262, 6.262, 1.476], [6.262, 2.087, 1.476], [2.087, 0.0, 2.952], [2.087, 4.174, 2.952], [6.262, 0.0, 2.952], [6.262, 4.174, 2.952], [4.174, 4.174, 4.428], [4.174, 8.349, 4.428], [0.0, 4.174, 4.428], [0.0, 0.0, 4.428], [4.165, 6.262, 5.908], [4.171, 2.088, 5.926], [0.031, 6.262, 5.891], [-0.01, 2.088, 5.923], [6.254, 2.088, 7.417], [6.285, 6.262, 7.323], [2.079, 2.089, 7.404], [2.088, 6.262, 7.405], [6.277, 4.227, 8.847], [6.276, 8.297, 8.847], [2.077, 8.344, 8.893], [2.078, 4.181, 8.895], [4.204, 4.193, 10.324], [4.202, -0.017, 10.323], [8.322, 8.316, 10.366], [8.322, 4.206, 10.368], [4.495, 2.088, 11.677], [8.026, 2.087, 11.906], [8.21, 6.262, 12.013], [2.483, 2.09, 12.535], [3.633, 5.171, 12.668], [3.632, 7.358, 12.668], [1.156, 8.335, 13.408], [1.16, 4.194, 13.407], [6.029, 6.267, 13.505], [6.195, 2.084, 13.59], [2.822, 2.09, 14.905], [4.332, 8.287, 14.955], [4.334, 4.24, 14.953], [2.73, 6.263, 15.308], [7.04, 4.208, 15.305], [7.04, 8.317, 15.31], [0.184, 2.09, 15.579], [0.189, 6.263, 15.562], [5.142, 2.087, 16.753], [5.168, 6.263, 16.815], [1.99, 4.083, 16.834], [1.982, 0.094, 16.833], [7.001, 4.171, 18.028], [7.002, 0.002, 18.046], [0.199, 6.263, 18.176], [0.214, 2.088, 18.185], [2.819, 6.269, 18.7], [2.86, 2.092, 18.732], [4.396, 0.005, 18.683], [4.396, 4.177, 18.672], [6.213, 6.263, 20.01], [6.238, 2.088, 20.005], [0.988, -0.016, 20.02], [0.988, 4.198, 20.03], [2.841, 6.273, 21.336], [2.817, 2.098, 21.33], [4.394, 0.012, 21.331], [4.393, 4.179, 21.312], [6.994, 0.004, 21.998], [7.011, 4.173, 21.94], [0.221, 2.082, 21.861], [0.226, 6.264, 21.939]]}}, {"contact_face": "(011)", "contact_strains_percent": [4.6, -4.7], "area_angstrom2": 104.6, "formula": "Ga47In48P54Sc32", "electron_barrier_eV": 0.18, "hole_barrier_eV": 1.16, "interface_energy_J_per_m2": 0.15, "rough_electron_barriers_at_the_semiconductors_upper_and_lower_faces_from_the_field_in_its_middle_eV": [0.29, 0.06], "k_mesh": [4, 2, 1], "largest_force_eV_per_angstrom": 0.088, "relaxation_settled": true, "thickest_mixed_layer_angstrom": 2.5, "contact_atoms": 79, "contact_atoms_over_3.6_angstrom_from_the_semiconductors": 46, "structure_from_the_learned_potential": {"lattice_angstrom": [[8.349, 0.0, 0.0], [0.0, 12.523, 0.0], [-1.199, 6.126, 38.422]], "species": ["Ga", "Ga", "Ga", "Ga", "Ga", "Ga", "Sc", "Ga", "Sc", "Ga", "Sc", "Sc", "Sc", "Ga", "Ga", "Ga", "P", "Sc", "Sc", "Sc", "Sc", "P", "Ga", "P", "Ga", "P", "P", "P", "Sc", "Sc", "In", "In", "In", "In", "In", "In", "P", "P", "P", "P", "P", "P", "In", "In", "In", "In", "In", "In", "P", "P", "P", "P", "P", "P", "In", "In", "In", "In", "In", "In", "P", "P", "P", "P", "P", "P", "In", "In", "In", "In", "In", "In", "P", "P", "P", "P", "P", "P", "In", "In", "In", "In", "In", "In", "P", "P", "P", "P", "P", "P", "In", "In", "In", "In", "In", "In", "P", "P", "P", "P", "P", "P", "In", "In", "In", "In", "In", "In", "P", "P", "P", "P", "P", "P", "In", "In", "In", "In", "In", "In", "Sc", "P", "P", "Ga", "P", "P", "Ga", "P", "Sc", "Ga", "Sc", "Sc", "P", "Sc", "Sc", "Ga", "Ga", "Sc", "Sc", "Ga", "Ga", "Sc", "Sc", "Ga", "Sc", "Ga", "Ga", "Ga", "Ga", "Ga", "Ga", "Ga", "Ga", "Ga", "Ga", "Ga", "Ga", "Ga", "Ga", "Ga", "Ga", "Sc", "Sc", "Sc", "Sc", "Sc", "Sc", "Sc", "Sc", "Sc", "Sc", "Ga", "Ga", "Ga", "Ga", "Ga", "Ga", "Ga", "Ga", "Ga", "Ga"], "cartesian_positions_angstrom": [[6.951, 4.056, -16.12], [2.086, 1.588, -16.056], [5.265, 11.601, -16.066], [0.379, 8.949, -16.029], [3.572, 6.635, -15.963], [7.646, 11.072, -15.376], [3.911, 3.857, -15.299], [0.888, 3.652, -15.142], [5.826, 8.855, -15.135], [5.925, 6.035, -15.076], [2.309, 11.492, -15.036], [0.699, 6.402, -14.945], [7.438, 1.412, -14.938], [2.703, 8.739, -14.887], [4.508, 1.134, -14.795], [5.743, 3.303, -13.366], [0.24, 12.082, -13.29], [1.853, 1.768, -13.274], [5.897, 11.58, -13.201], [0.415, 9.4, -13.091], [3.819, 6.651, -13.014], [3.419, 4.041, -12.82], [6.942, 6.891, -12.828], [3.615, 12.504, -12.784], [3.215, 10.099, -12.604], [5.469, 9.1, -12.556], [1.054, 6.913, -12.292], [7.632, 2.613, -12.082], [1.148, 4.398, -11.589], [0.068, 0.386, -10.805], [2.855, 1.978, -10.502], [5.775, 6.242, -10.454], [6.949, 10.047, -10.394], [1.721, 10.168, -10.336], [5.661, 2.159, -10.238], [2.843, 6.529, -10.142], [6.378, 12.394, -9.075], [2.065, 4.222, -9.046], [2.014, 12.424, -8.974], [6.234, 4.24, -8.889], [6.272, 8.217, -8.814], [2.104, 8.38, -8.623], [4.187, 12.524, -7.501], [4.149, 4.227, -7.414], [4.244, 8.428, -7.284], [0.002, 12.479, -7.34], [0.01, 4.171, -7.466], [-0.043, 8.242, -7.293], [4.167, 2.088, -5.99], [4.168, 6.282, -5.895], [4.195, 10.531, -5.902], [0.001, 2.09, -5.953], [0.005, 6.166, -5.872], [-0.008, 10.391, -5.9], [6.262, 10.436, -4.428], [6.262, 2.087, -4.428], [6.262, 6.262, -4.428], [2.087, 10.436, -4.428], [2.087, 2.087, -4.428], [2.087, 6.262, -4.428], [6.262, 0.0, -2.952], [6.262, 4.174, -2.952], [6.262, 8.349, -2.952], [2.087, 0.0, -2.952], [2.087, 4.174, -2.952], [2.087, 8.349, -2.952], [0.0, 8.349, -1.476], [0.0, 12.524, -1.476], [0.0, 4.174, -1.476], [4.174, 8.349, -1.476], [4.174, 12.524, -1.476], [4.174, 4.174, -1.476], [0.0, 10.436, 0.0], [0.0, 2.087, 0.0], [0.0, 6.262, 0.0], [4.174, 10.436, 0.0], [4.174, 2.087, 0.0], [4.174, 6.262, 0.0], [2.087, 6.262, 1.476], [2.087, 10.436, 1.476], [2.087, 2.087, 1.476], [6.262, 6.262, 1.476], [6.262, 10.436, 1.476], [6.262, 2.087, 1.476], [2.087, 8.349, 2.952], [2.087, 0.0, 2.952], [2.087, 4.174, 2.952], [6.262, 8.349, 2.952], [6.262, 0.0, 2.952], [6.262, 4.174, 2.952], [4.174, 4.174, 4.428], [4.174, 8.349, 4.428], [4.174, 12.524, 4.428], [0.0, 4.174, 4.428], [0.0, 8.349, 4.428], [0.0, 0.0, 4.428], [4.212, 6.249, 5.897], [4.216, 10.434, 5.897], [4.161, 2.103, 5.906], [-0.002, 6.251, 5.926], [-0.001, 10.437, 5.96], [-0.073, 2.093, 5.898], [6.221, 2.094, 7.405], [6.265, 6.277, 7.422], [6.241, 10.454, 7.453], [2.029, 2.157, 7.308], [2.123, 6.312, 7.342], [2.147, 10.308, 7.365], [2.182, 12.515, 8.611], [2.012, 4.241, 8.809], [6.226, 8.361, 8.901], [2.211, 8.282, 8.94], [6.18, 4.114, 9.015], [6.144, 0.087, 9.049], [0.156, 12.412, 10.059], [0.024, 8.225, 10.293], [0.029, 4.668, 10.365], [4.269, 7.598, 10.477], [3.92, 3.963, 10.471], [3.847, 0.5, 10.466], [6.431, 2.19, 11.15], [0.706, 2.042, 11.488], [0.379, 10.429, 11.608], [7.522, 6.575, 12.314], [4.372, 9.297, 12.681], [2.717, 4.44, 12.79], [3.144, 11.483, 12.846], [5.807, 0.454, 12.958], [6.638, 10.6, 13.061], [1.597, 6.393, 13.07], [3.376, 1.881, 13.04], [4.704, 6.313, 13.168], [5.688, 3.721, 13.187], [1.773, 9.054, 13.265], [0.077, 3.925, 13.324], [0.018, 0.682, 13.341], [4.506, 12.138, 15.143], [6.336, 1.897, 15.122], [8.054, 6.852, 15.187], [1.114, 2.114, 15.255], [2.761, 7.111, 15.286], [1.541, 11.86, 15.257], [4.695, 9.375, 15.318], [7.91, 9.574, 15.279], [3.109, 4.334, 15.325], [6.222, 4.67, 15.328], [5.14, 6.718, 16.12], [3.499, 1.681, 16.125], [6.821, 11.617, 16.149], [1.888, 9.216, 16.225], [0.216, 4.213, 16.236], [5.07, 3.309, 17.306], [6.761, 8.304, 17.327], [0.012, 0.806, 17.271], [1.726, 5.875, 17.381], [3.352, 10.839, 17.463], [2.386, 0.418, 18.226], [4.087, 5.381, 18.227], [5.707, 10.365, 18.199], [7.411, 2.887, 18.238], [0.757, 7.936, 18.302], [5.517, 0.671, 18.246], [7.245, 5.708, 18.366], [0.505, 10.718, 18.299], [2.196, 3.209, 18.329], [3.852, 8.173, 18.293], [5.379, 3.612, 20.195], [7.031, 8.666, 20.217], [0.355, 1.144, 20.182], [2.097, 6.142, 20.275], [3.751, 11.184, 20.292], [0.176, 3.954, 20.337], [1.864, 8.993, 20.338], [3.499, 1.451, 20.315], [5.208, 6.41, 20.294], [6.844, 11.47, 20.2], [5.864, 0.97, 21.208], [7.609, 6.103, 21.224], [0.814, 11.091, 21.223], [2.495, 3.485, 21.322], [4.244, 8.515, 21.115]]}, "structure_relaxed_in_r2scan": {"lattice_angstrom": [[8.349, 0.0, 0.0], [0.0, 12.523, 0.0], [-1.24, 6.132, 38.404]], "species": ["Ga", "Ga", "Ga", "Ga", "Ga", "Ga", "Sc", "Ga", "Sc", "Ga", "Sc", "Sc", "Sc", "Ga", "Ga", "Ga", "P", "Sc", "Sc", "Sc", "Sc", "P", "Ga", "P", "Ga", "P", "P", "P", "Sc", "Sc", "In", "In", "In", "In", "In", "In", "P", "P", "P", "P", "P", "P", "In", "In", "In", "In", "In", "In", "P", "P", "P", "P", "P", "P", "In", "In", "In", "In", "In", "In", "P", "P", "P", "P", "P", "P", "In", "In", "In", "In", "In", "In", "P", "P", "P", "P", "P", "P", "In", "In", "In", "In", "In", "In", "P", "P", "P", "P", "P", "P", "In", "In", "In", "In", "In", "In", "P", "P", "P", "P", "P", "P", "In", "In", "In", "In", "In", "In", "P", "P", "P", "P", "P", "P", "In", "In", "In", "In", "In", "In", "Sc", "P", "P", "Ga", "P", "P", "Ga", "P", "Sc", "Ga", "Sc", "Sc", "P", "Sc", "Sc", "Ga", "Ga", "Sc", "Sc", "Ga", "Ga", "Sc", "Sc", "Ga", "Sc", "Ga", "Ga", "Ga", "Ga", "Ga", "Ga", "Ga", "Ga", "Ga", "Ga", "Ga", "Ga", "Ga", "Ga", "Ga", "Ga", "Sc", "Sc", "Sc", "Sc", "Sc", "Sc", "Sc", "Sc", "Sc", "Sc", "Ga", "Ga", "Ga", "Ga", "Ga", "Ga", "Ga", "Ga", "Ga", "Ga"], "cartesian_positions_angstrom": [[6.957, 4.046, -16.064], [2.035, 1.609, -16.043], [5.298, 11.578, -16.046], [0.41, 8.986, -16.003], [3.529, 6.616, -15.94], [7.66, 11.063, -15.34], [3.832, 3.836, -15.27], [0.875, 3.656, -15.077], [5.811, 8.834, -15.113], [5.9, 6.024, -15.094], [2.33, 11.496, -15.013], [0.661, 6.413, -14.912], [7.432, 1.38, -14.937], [2.714, 8.743, -14.89], [4.47, 1.096, -14.847], [5.76, 3.308, -13.437], [0.266, 12.061, -13.29], [1.875, 1.735, -13.228], [5.889, 11.545, -13.202], [0.332, 9.374, -13.03], [3.811, 6.646, -13.016], [3.518, 4.017, -12.748], [6.924, 6.926, -12.872], [3.618, 12.455, -12.759], [3.242, 10.059, -12.586], [5.498, 9.061, -12.567], [1.154, 6.882, -12.268], [7.579, 2.572, -12.131], [1.149, 4.369, -11.694], [0.022, 0.337, -10.831], [2.82, 1.974, -10.438], [5.782, 6.284, -10.465], [6.93, 10.128, -10.389], [1.725, 10.194, -10.338], [5.636, 2.182, -10.228], [2.853, 6.505, -10.133], [6.371, 12.433, -9.016], [2.062, 4.23, -9.046], [1.997, 12.416, -8.94], [6.233, 4.275, -8.891], [6.298, 8.252, -8.826], [2.124, 8.384, -8.638], [4.188, 12.516, -7.516], [4.151, 4.232, -7.421], [4.262, 8.444, -7.302], [-0.009, 12.505, -7.323], [0.006, 4.186, -7.483], [-0.021, 8.245, -7.311], [4.165, 2.088, -5.984], [4.171, 6.293, -5.895], [4.192, 10.532, -5.888], [0.003, 2.115, -5.933], [0.003, 6.176, -5.867], [-0.008, 10.395, -5.894], [6.262, 10.436, -4.428], [6.262, 2.087, -4.428], [6.262, 6.262, -4.428], [2.087, 10.436, -4.428], [2.087, 2.087, -4.428], [2.087, 6.262, -4.428], [6.262, 0.0, -2.952], [6.262, 4.174, -2.952], [6.262, 8.349, -2.952], [2.087, 0.0, -2.952], [2.087, 4.174, -2.952], [2.087, 8.349, -2.952], [0.0, 8.349, -1.476], [0.0, 12.524, -1.476], [0.0, 4.174, -1.476], [4.174, 8.349, -1.476], [4.174, 12.524, -1.476], [4.174, 4.174, -1.476], [0.0, 10.436, 0.0], [0.0, 2.087, 0.0], [0.0, 6.262, 0.0], [4.174, 10.436, 0.0], [4.174, 2.087, 0.0], [4.174, 6.262, 0.0], [2.087, 6.262, 1.476], [2.087, 10.436, 1.476], [2.087, 2.087, 1.476], [6.262, 6.262, 1.476], [6.262, 10.436, 1.476], [6.262, 2.087, 1.476], [2.087, 8.349, 2.952], [2.087, 0.0, 2.952], [2.087, 4.174, 2.952], [6.262, 8.349, 2.952], [6.262, 0.0, 2.952], [6.262, 4.174, 2.952], [4.174, 4.174, 4.428], [4.174, 8.349, 4.428], [4.174, 12.524, 4.428], [0.0, 4.174, 4.428], [0.0, 8.349, 4.428], [0.0, 0.0, 4.428], [4.214, 6.254, 5.892], [4.214, 10.434, 5.883], [4.158, 2.102, 5.898], [-0.004, 6.253, 5.915], [-0.004, 10.435, 5.941], [-0.074, 2.093, 5.887], [6.221, 2.086, 7.417], [6.268, 6.287, 7.435], [6.239, 10.445, 7.453], [2.022, 2.157, 7.312], [2.121, 6.314, 7.346], [2.146, 10.294, 7.36], [2.174, 12.508, 8.6], [2.006, 4.237, 8.809], [6.223, 8.366, 8.91], [2.197, 8.283, 8.937], [6.196, 4.119, 9.0], [6.138, 0.065, 9.028], [0.144, 12.42, 10.051], [0.012, 8.214, 10.331], [0.029, 4.698, 10.377], [4.258, 7.559, 10.454], [3.945, 4.032, 10.464], [3.855, 0.526, 10.442], [6.426, 2.269, 11.219], [0.707, 2.032, 11.472], [0.414, 10.45, 11.617], [7.52, 6.544, 12.302], [4.44, 9.285, 12.669], [2.663, 4.405, 12.777], [3.211, 11.46, 12.792], [5.772, 0.484, 12.949], [6.686, 10.655, 13.091], [1.644, 6.403, 13.05], [3.4, 1.882, 13.01], [4.654, 6.342, 13.151], [5.619, 3.744, 13.255], [1.788, 9.043, 13.254], [0.082, 3.92, 13.341], [0.028, 0.738, 13.335], [4.551, 12.138, 15.095], [6.346, 1.9, 15.132], [8.054, 6.846, 15.21], [1.117, 2.1, 15.278], [2.761, 7.092, 15.301], [1.581, 11.845, 15.228], [4.665, 9.381, 15.277], [7.939, 9.581, 15.3], [3.158, 4.316, 15.297], [6.237, 4.672, 15.365], [5.149, 6.717, 16.107], [3.5, 1.636, 16.12], [6.808, 11.596, 16.175], [1.897, 9.202, 16.178], [0.231, 4.204, 16.222], [5.047, 3.297, 17.314], [6.74, 8.295, 17.338], [-0.004, 0.793, 17.274], [1.716, 5.85, 17.392], [3.344, 10.823, 17.464], [2.364, 0.381, 18.26], [4.083, 5.38, 18.233], [5.688, 10.351, 18.217], [7.394, 2.876, 18.22], [0.743, 7.901, 18.33], [5.506, 0.671, 18.297], [7.233, 5.701, 18.361], [0.463, 10.689, 18.274], [2.187, 3.18, 18.317], [3.836, 8.16, 18.296], [5.385, 3.62, 20.196], [7.027, 8.678, 20.238], [0.327, 1.158, 20.192], [2.106, 6.156, 20.306], [3.774, 11.176, 20.327], [0.184, 3.964, 20.306], [1.874, 9.017, 20.318], [3.49, 1.459, 20.328], [5.203, 6.433, 20.285], [6.826, 11.473, 20.219], [5.88, 1.002, 21.209], [7.587, 6.08, 21.226], [0.767, 11.087, 21.198], [2.486, 3.501, 21.302], [4.224, 8.496, 21.159]]}}, {"contact_face": "(101)", "contact_strains_percent": [-5.1, -5.8], "area_angstrom2": 104.6, "formula": "Ga48In48P55Sc34", "electron_barrier_eV": 0.13, "hole_barrier_eV": 1.21, "interface_energy_J_per_m2": -0.02, "rough_electron_barriers_at_the_semiconductors_upper_and_lower_faces_from_the_field_in_its_middle_eV": [-0.03, 0.29], "k_mesh": [4, 2, 1], "largest_force_eV_per_angstrom": 0.074, "relaxation_settled": true, "thickest_mixed_layer_angstrom": 1.2, "contact_atoms": 82, "contact_atoms_over_3.6_angstrom_from_the_semiconductors": 56, "structure_from_the_learned_potential": {"lattice_angstrom": [[8.349, 0.0, 0.0], [0.0, 12.523, 0.0], [0.906, -4.119, 38.848]], "species": ["Ga", "Ga", "Ga", "Ga", "Ga", "Ga", "Ga", "Ga", "Ga", "Ga", "Ga", "Ga", "Ga", "Ga", "Ga", "Ga", "Sc", "Sc", "Sc", "Sc", "Sc", "Sc", "Sc", "Sc", "P", "Sc", "P", "P", "P", "P", "P", "P", "In", "In", "In", "In", "In", "In", "P", "P", "P", "P", "P", "P", "In", "In", "In", "In", "In", "In", "P", "P", "P", "P", "P", "P", "In", "In", "In", "In", "In", "In", "P", "P", "P", "P", "P", "P", "In", "In", "In", "In", "In", "In", "P", "P", "P", "P", "P", "P", "In", "In", "In", "In", "In", "In", "P", "P", "P", "P", "P", "P", "In", "In", "In", "In", "In", "In", "P", "P", "P", "P", "P", "P", "In", "In", "In", "In", "In", "In", "P", "P", "P", "P", "P", "P", "In", "In", "In", "In", "In", "In", "Sc", "P", "P", "P", "P", "P", "P", "Sc", "Sc", "Sc", "Sc", "Sc", "Sc", "Sc", "Sc", "Ga", "Ga", "Ga", "Ga", "Ga", "Ga", "Ga", "Ga", "Ga", "Ga", "Ga", "Ga", "Ga", "Ga", "Ga", "Ga", "Sc", "Sc", "Sc", "Sc", "Sc", "Sc", "Sc", "Sc", "Ga", "Ga", "Ga", "Ga", "Ga", "Ga", "Ga", "Ga", "Ga", "Ga", "Ga", "Ga", "Ga", "Ga", "Ga", "Ga", "Sc", "Sc", "Sc", "Sc", "Sc", "Sc", "Sc", "Sc"], "cartesian_positions_angstrom": [[4.03, 8.516, -16.519], [0.196, 8.119, -16.505], [4.106, 4.898, -16.434], [4.15, 11.299, -16.473], [0.046, 11.65, -16.444], [0.12, 5.28, -16.447], [0.04, 1.833, -16.357], [4.155, 2.158, -16.341], [6.269, 7.986, -15.558], [6.278, 5.304, -15.252], [6.255, 11.725, -15.143], [6.266, 1.798, -15.007], [2.094, 11.232, -14.996], [2.094, 2.159, -14.891], [2.118, 4.9, -14.834], [2.103, 8.514, -14.779], [8.057, 9.83, -14.18], [4.173, 6.758, -14.123], [4.506, 9.833, -14.016], [8.119, 3.613, -13.96], [0.034, 6.758, -13.969], [4.564, 3.681, -13.724], [4.048, 0.414, -13.689], [0.162, 0.376, -13.548], [6.287, 8.21, -13.232], [2.068, 4.034, -11.802], [0.036, 10.893, -11.892], [4.162, 11.03, -11.844], [4.091, 5.762, -11.807], [0.074, 2.174, -11.75], [4.04, 2.125, -11.742], [0.072, 5.708, -11.72], [2.096, 10.55, -10.494], [6.274, 10.563, -10.493], [6.234, 6.133, -10.39], [6.236, 2.136, -10.325], [2.096, 6.492, -10.288], [2.052, 1.728, -10.086], [6.262, 8.366, -9.069], [2.097, 4.143, -8.94], [2.1, 8.512, -8.892], [6.268, 0.034, -8.843], [6.253, 4.154, -8.782], [2.078, 12.317, -8.618], [4.249, 12.516, -7.308], [4.15, 4.168, -7.377], [4.244, 8.359, -7.45], [-0.081, 12.522, -7.291], [0.025, 4.18, -7.395], [-0.061, 8.359, -7.461], [4.17, 2.097, -5.882], [4.169, 6.282, -5.94], [4.192, 10.397, -5.902], [0.006, 2.113, -5.885], [0.008, 6.286, -5.944], [-0.016, 10.394, -5.903], [6.262, 10.436, -4.428], [6.262, 2.087, -4.428], [6.262, 6.262, -4.428], [2.087, 10.436, -4.428], [2.087, 2.087, -4.428], [2.087, 6.262, -4.428], [6.262, 0.0, -2.952], [6.262, 4.174, -2.952], [6.262, 8.349, -2.952], [2.087, 0.0, -2.952], [2.087, 4.174, -2.952], [2.087, 8.349, -2.952], [0.0, 8.349, -1.476], [0.0, 12.524, -1.476], [0.0, 4.174, -1.476], [4.174, 8.349, -1.476], [4.174, 12.524, -1.476], [4.174, 4.174, -1.476], [0.0, 10.436, 0.0], [0.0, 2.087, 0.0], [0.0, 6.262, 0.0], [4.174, 10.436, 0.0], [4.174, 2.087, 0.0], [4.174, 6.262, 0.0], [2.087, 6.262, 1.476], [2.087, 10.436, 1.476], [2.087, 2.087, 1.476], [6.262, 6.262, 1.476], [6.262, 10.436, 1.476], [6.262, 2.087, 1.476], [2.087, 8.349, 2.952], [2.087, 0.0, 2.952], [2.087, 4.174, 2.952], [6.262, 8.349, 2.952], [6.262, 0.0, 2.952], [6.262, 4.174, 2.952], [4.174, 4.174, 4.428], [4.174, 8.349, 4.428], [4.174, 12.524, 4.428], [0.0, 4.174, 4.428], [0.0, 8.349, 4.428], [0.0, 0.0, 4.428], [4.128, 6.255, 5.933], [4.313, 10.438, 5.897], [4.075, 2.082, 5.912], [-0.033, 6.255, 5.935], [0.14, 10.437, 5.89], [-0.053, 2.1, 5.944], [6.163, 2.102, 7.365], [6.225, 6.206, 7.41], [6.42, 10.444, 7.334], [2.021, 2.223, 7.459], [2.045, 6.177, 7.431], [2.237, 10.452, 7.338], [5.525, 4.147, 8.808], [6.502, 8.341, 8.812], [2.323, 12.56, 8.81], [2.321, 8.348, 8.82], [6.518, 12.53, 8.832], [1.479, 4.221, 9.0], [4.446, 8.523, 10.236], [4.43, 12.369, 10.234], [0.251, 8.47, 10.255], [0.294, 12.417, 10.285], [3.526, 4.376, 10.587], [6.39, 3.648, 11.085], [0.817, 4.226, 11.58], [4.58, 10.448, 11.952], [0.405, 10.417, 11.949], [0.703, 1.58, 12.2], [0.632, 6.81, 12.224], [4.959, 1.407, 12.25], [4.808, 6.958, 12.275], [2.597, 8.85, 13.075], [6.73, 11.945, 13.11], [7.002, 8.846, 13.304], [2.854, 2.597, 13.364], [2.913, 11.96, 13.397], [6.785, 5.718, 13.455], [2.958, 5.715, 13.573], [7.061, 2.567, 13.665], [0.758, 4.318, 14.565], [0.715, 0.69, 14.551], [0.75, 10.526, 14.583], [4.945, 10.282, 14.667], [0.722, 7.183, 14.675], [4.882, 7.648, 14.671], [4.918, 3.975, 14.71], [4.906, 1.118, 14.761], [2.753, 1.174, 15.942], [2.824, 10.215, 15.941], [6.969, 7.131, 15.957], [7.033, 10.591, 15.964], [2.807, 7.523, 15.95], [7.037, 0.76, 15.962], [2.802, 3.923, 16.003], [7.023, 4.346, 16.014], [0.57, 2.551, 17.15], [4.774, 11.943, 17.14], [0.606, 8.879, 17.17], [4.746, 5.755, 17.114], [5.188, 2.566, 17.418], [0.973, 11.945, 17.412], [5.163, 8.881, 17.442], [0.992, 5.732, 17.327], [7.102, 0.776, 18.542], [2.935, 10.238, 18.548], [7.12, 7.096, 18.523], [2.917, 3.955, 18.512], [2.926, 1.19, 18.509], [7.113, 10.61, 18.576], [2.923, 7.504, 18.512], [7.112, 4.391, 18.531], [0.832, 3.931, 19.82], [5.0, 0.759, 19.828], [0.854, 10.229, 19.882], [5.016, 7.099, 19.811], [5.003, 4.386, 19.791], [0.836, 1.19, 19.847], [5.015, 10.608, 19.882], [0.846, 7.501, 19.826], [6.898, 2.553, 20.873], [2.802, 11.952, 21.036], [6.973, 8.866, 20.964], [2.785, 5.758, 20.944], [3.168, 2.561, 21.116], [7.317, 11.944, 21.24], [3.13, 8.87, 21.166], [7.343, 5.76, 21.188]]}, "structure_relaxed_in_r2scan": {"lattice_angstrom": [[8.349, 0.0, 0.0], [0.0, 12.523, 0.0], [0.784, -4.101, 39.049]], "species": ["Ga", "Ga", "Ga", "Ga", "Ga", "Ga", "Ga", "Ga", "Ga", "Ga", "Ga", "Ga", "Ga", "Ga", "Ga", "Ga", "Sc", "Sc", "Sc", "Sc", "Sc", "Sc", "Sc", "Sc", "P", "Sc", "P", "P", "P", "P", "P", "P", "In", "In", "In", "In", "In", "In", "P", "P", "P", "P", "P", "P", "In", "In", "In", "In", "In", "In", "P", "P", "P", "P", "P", "P", "In", "In", "In", "In", "In", "In", "P", "P", "P", "P", "P", "P", "In", "In", "In", "In", "In", "In", "P", "P", "P", "P", "P", "P", "In", "In", "In", "In", "In", "In", "P", "P", "P", "P", "P", "P", "In", "In", "In", "In", "In", "In", "P", "P", "P", "P", "P", "P", "In", "In", "In", "In", "In", "In", "P", "P", "P", "P", "P", "P", "In", "In", "In", "In", "In", "In", "Sc", "P", "P", "P", "P", "P", "P", "Sc", "Sc", "Sc", "Sc", "Sc", "Sc", "Sc", "Sc", "Ga", "Ga", "Ga", "Ga", "Ga", "Ga", "Ga", "Ga", "Ga", "Ga", "Ga", "Ga", "Ga", "Ga", "Ga", "Ga", "Sc", "Sc", "Sc", "Sc", "Sc", "Sc", "Sc", "Sc", "Ga", "Ga", "Ga", "Ga", "Ga", "Ga", "Ga", "Ga", "Ga", "Ga", "Ga", "Ga", "Ga", "Ga", "Ga", "Ga", "Sc", "Sc", "Sc", "Sc", "Sc", "Sc", "Sc", "Sc"], "cartesian_positions_angstrom": [[4.017, 8.022, -16.588], [0.156, 8.028, -16.6], [4.082, 5.262, -16.521], [4.126, 11.646, -16.517], [0.054, 11.649, -16.515], [0.092, 5.262, -16.527], [0.062, 1.77, -16.448], [4.117, 1.766, -16.445], [6.262, 7.98, -15.587], [6.263, 5.25, -15.283], [6.264, 11.612, -15.198], [6.264, 1.73, -15.103], [2.09, 11.328, -15.019], [2.089, 1.988, -14.883], [2.088, 5.015, -14.882], [2.088, 8.348, -14.945], [8.113, 9.793, -14.286], [4.264, 6.719, -13.911], [4.415, 9.792, -14.281], [8.105, 3.54, -14.126], [-0.085, 6.719, -13.917], [4.417, 3.539, -14.131], [4.122, 0.328, -13.511], [0.057, 0.328, -13.512], [6.267, 8.268, -13.274], [2.088, 4.19, -12.038], [0.008, 10.835, -11.92], [4.172, 10.834, -11.918], [4.09, 5.788, -11.609], [0.098, 2.242, -11.818], [4.08, 2.243, -11.819], [0.082, 5.786, -11.614], [2.089, 10.551, -10.54], [6.265, 10.557, -10.501], [6.263, 6.153, -10.3], [6.263, 2.18, -10.376], [2.085, 6.462, -10.135], [2.088, 1.87, -10.166], [6.263, 8.398, -9.018], [2.087, 4.156, -8.852], [2.088, 8.562, -8.849], [6.263, 0.057, -8.892], [6.262, 4.142, -8.748], [2.089, 12.397, -8.728], [4.236, 12.535, -7.36], [4.154, 4.165, -7.355], [4.235, 8.384, -7.436], [-0.059, 12.535, -7.36], [0.02, 4.165, -7.354], [-0.059, 8.384, -7.435], [4.171, 2.087, -5.876], [4.172, 6.294, -5.925], [4.19, 10.434, -5.901], [0.004, 2.088, -5.876], [0.003, 6.294, -5.925], [-0.015, 10.435, -5.901], [6.262, 10.436, -4.428], [6.262, 2.087, -4.428], [6.262, 6.262, -4.428], [2.087, 10.436, -4.428], [2.087, 2.087, -4.428], [2.087, 6.262, -4.428], [6.262, 0.0, -2.952], [6.262, 4.174, -2.952], [6.262, 8.349, -2.952], [2.087, 0.0, -2.952], [2.087, 4.174, -2.952], [2.087, 8.349, -2.952], [0.0, 8.349, -1.476], [0.0, 12.524, -1.476], [0.0, 4.174, -1.476], [4.174, 8.349, -1.476], [4.174, 12.524, -1.476], [4.174, 4.174, -1.476], [0.0, 10.436, 0.0], [0.0, 2.087, 0.0], [0.0, 6.262, 0.0], [4.174, 10.436, 0.0], [4.174, 2.087, 0.0], [4.174, 6.262, 0.0], [2.087, 6.262, 1.476], [2.087, 10.436, 1.476], [2.087, 2.087, 1.476], [6.262, 6.262, 1.476], [6.262, 10.436, 1.476], [6.262, 2.087, 1.476], [2.087, 8.349, 2.952], [2.087, 0.0, 2.952], [2.087, 4.174, 2.952], [6.262, 8.349, 2.952], [6.262, 0.0, 2.952], [6.262, 4.174, 2.952], [4.174, 4.174, 4.428], [4.174, 8.349, 4.428], [4.174, 12.524, 4.428], [0.0, 4.174, 4.428], [0.0, 8.349, 4.428], [0.0, 0.0, 4.428], [4.108, 6.264, 5.898], [4.323, 10.44, 5.898], [4.134, 2.095, 5.931], [-0.04, 6.26, 5.9], [0.151, 10.436, 5.883], [-0.052, 2.095, 5.916], [6.222, 2.138, 7.433], [6.202, 6.232, 7.355], [6.439, 10.484, 7.344], [2.026, 2.18, 7.409], [2.033, 6.19, 7.406], [2.246, 10.459, 7.35], [5.637, 4.222, 8.834], [6.541, 8.35, 8.77], [2.293, 12.552, 8.82], [2.344, 8.34, 8.813], [6.524, 12.551, 8.858], [1.394, 4.206, 8.894], [4.5, 8.404, 10.223], [4.411, 12.309, 10.238], [0.29, 8.406, 10.266], [0.278, 12.429, 10.359], [3.48, 3.944, 10.33], [6.139, 4.457, 11.307], [0.781, 4.186, 11.52], [4.646, 10.368, 11.939], [0.422, 10.422, 11.954], [0.827, 1.648, 12.195], [0.7, 6.744, 12.225], [5.052, 1.062, 12.425], [4.972, 6.806, 12.218], [2.657, 8.837, 12.885], [6.742, 11.839, 13.52], [6.86, 8.794, 12.919], [3.135, 2.609, 13.112], [3.096, 11.918, 13.585], [6.978, 5.748, 13.77], [2.976, 5.733, 13.594], [6.978, 2.533, 13.398], [0.824, 4.198, 14.475], [0.755, 0.716, 14.442], [0.791, 10.267, 14.53], [4.956, 10.103, 14.741], [0.745, 7.54, 14.593], [4.918, 7.523, 14.688], [4.959, 4.018, 14.731], [4.944, 1.233, 14.872], [2.753, 1.238, 15.918], [2.83, 10.174, 16.018], [7.031, 7.545, 16.041], [7.084, 10.189, 16.012], [2.825, 7.54, 16.009], [7.137, 1.176, 15.979], [2.817, 3.921, 16.008], [7.114, 3.922, 16.026], [0.786, 2.566, 17.54], [4.938, 11.925, 16.999], [0.786, 8.858, 17.657], [4.952, 5.753, 17.013], [4.946, 2.569, 17.58], [0.795, 11.92, 17.05], [4.969, 8.864, 17.669], [0.765, 5.756, 16.998], [7.037, 0.799, 18.554], [2.88, 10.616, 18.61], [7.05, 7.087, 18.6], [2.865, 4.351, 18.557], [2.868, 0.787, 18.539], [7.048, 10.62, 18.604], [2.872, 7.086, 18.567], [7.041, 4.338, 18.56], [0.777, 4.337, 19.924], [4.951, 0.782, 19.947], [0.788, 10.58, 19.988], [4.953, 7.099, 19.958], [4.961, 4.328, 19.931], [0.784, 0.778, 19.941], [4.965, 10.591, 19.991], [0.791, 7.102, 19.959], [7.039, 2.536, 20.924], [2.869, 11.93, 21.467], [7.05, 8.854, 20.972], [2.874, 5.732, 21.382], [2.874, 2.546, 20.923], [7.048, 11.929, 21.488], [2.874, 8.845, 20.953], [7.046, 5.752, 21.428]]}}], "notes_on_the_results": {"notes": ["in cells 1, 2, 3 and 4 the two interfaces together are rich in the semiconductor's anions, as the search could choose among a face's endings and add atoms; a real contact with fewer to draw on could have another barrier", "at electron barriers under 0.09 eV the Fermi level is inside r²SCAN's own conduction band, whose electrons may hold the barrier up", "in 3 of its 4 cells the two crystals have mixed, so the interface isn't abrupt: the barrier there is that of the mixed layer found, and not of the contact's own crystal and face, and the interface energy includes the heat of that reaction, as far as this thin cell and short search let it go", "the search could add or remove atoms at the chemical potentials given, as if from a reservoir, and the interface energy includes what that gained; had the two crystals been their only source, with pure elements left over, the same cells would give 0.94 J/m², or less if those elements reacted in turn"]}, "run_times": ["structure search with the learned potential PET-MAD, 4 runs (124 to 185 atoms): 611 to 1,234 s each on 16 vCPUs (AMD EPYC).", "r²SCAN relaxation in our DFT code, 4 runs (124 to 185 atoms): 129 to 487 s each on 16 vCPUs (AMD EPYC, Intel Xeon).", "r²SCAN single point in our DFT code (183 atoms): 211 s on 60 vCPUs (AMD EPYC).", "r²SCAN single point in our DFT code (124 atoms): 354 s on 16 vCPUs (Intel Xeon).", "r²SCAN single point in our DFT code, 2 runs (181 to 185 atoms): 114 to 129 s each on 60 vCPUs (AMD EPYC, Intel Xeon)."]}